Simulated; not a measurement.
{"formula": "La3NiPd", "space_group": "C2/m", "property": "surface energy and work function", "of": {"face": "(2 0 -1)", "termination": "La, with La at 0.14 Å, La at 0.25 Å and Ni at 0.90 Å beneath it as cut"}, "method": {"name": "r²SCAN on a slab", "program": "dft", "known_error": "In our r²SCAN tests on four faces of Fe and Ni, work functions were 0.25 to 1.0 eV too low, and Fe's mean surface energy matched measurement; other magnets' are untested."}, "notes": ["The slab was started in the crystal's magnetic order, and no other was tried at the face.", "The surface stress is rough: in our test on one face of a metal, it went from 0.8 to 1.9 N/m with the mesh and the thickness.", "The cut breaks 15.8 La–La (3.57 to 4.00 Å), 4.5 La–Ni (3.54 Å) and 4.5 La–Pd (3.85 Å) bonds per nm², for the two new faces together.", "The slab is bare and stoichiometric. A learned potential (PET-OMat) chose its cut and starting positions, from which r²SCAN relaxed it. A reconstruction may have been missed, and no other thickness was tried."], "caution": "The crystal's structure or ground state is in some doubt; see the notes after the results.", "structure": {"cell": {"a": 16.105, "b": 4.044, "c": 8.452, "beta": 96.77}, "sites": [["La", "4i", 0.0527, 0, 0.3188], ["La", "4i", 0.2308, 0, 0.6968], ["La", "4i", 0.3939, 0, 0.0411], ["Ni", "4i", 0.214, 0, 0.0688], ["Pd", "4i", 0.4061, 0, 0.4246]], "relaxed_in": "r²SCAN", "starting_structure": "a calculated one from the Alexandria database", "slab": {"atoms": 20, "thickness_A": 12.3, "surface_cell": {"a": 4.04, "b": 11.15, "gamma": 79.6}}}, "values": {"surface_energy_J_per_m2": 0.59, "work_function_eV": 2.73, "tensile_surface_stress_averaged_over_directions_N_per_m": 0.6, "outer_atoms_move_out_from_slab_middle_A": {"La": -0.14}}, "ground_state": {"method": "r²SCAN", "program": "dft", "energy_above_hull_meV_per_atom": 29, "magnetic_order": "ferromagnetic", "kind_of_order_is_decided_in_this_method": false}, "notes_on_the_results": {"notes": ["The remaining notes are on the crystal's structure and ground state.", "The magnetic order is undecided, since a rougher run with opposed spins, which are slight within the atomic spheres, ended near or below parallel spins and wasn't followed up. DFT often gives a metal weak moments that the real one lacks, so this one's may not be real."]}, "run_times": {"this_property": ["The learned potential PET-OMat, first guess at the structure, which DFT may not use (10 atoms): 9 s on 4 vCPUs (AMD EPYC).", "The learned potential PET-OMat, screening and relaxations of candidate slabs, 3 runs (at most 96 atoms): from 40 s (1 face) to 4.6 min (14 faces) on 16 vCPUs (AMD EPYC), summing to 6.0 min.", "r²SCAN relaxation in a fixed cell, 4 runs (20 atoms, spin-polarised, cell with vacuum): from 1.9 min (45 k-points, 5 steps) to 16 min (45 k-points, 9 steps) on 16 vCPUs, summing to 26 min.", "r²SCAN single point, 7 runs (spin-polarised): from 93 s to 7.2 min (both of those: 20 atoms, 98 k-points, cell with vacuum) on 16 vCPUs, summing to 27 min.", "Together these used 15 vCPU-hours.", "These runs were for 4 cuts of its faces together."]}}